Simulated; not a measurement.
{"formula": "Mg2GeSiN4", "space_group": "Pmn2_1", "property": "orbital make-up of the electronic states", "method": {"name": "r²SCAN, with Löwdin's projections of the states", "program": "our DFT code", "known_error": "In our tests on 61 crystals, our DFT code and VASP agreed within 0.05 eV on a centre and 1 point on a share nine times in ten, but another choice of orbitals often changes a share by 10 to 60% of itself, and typically moves a centre by 0.1 eV, or by 0.3 for an early metal's d and 0.7 for a metal's p."}, "notes": ["Our DFT code projects the states on free atoms' orbitals, made orthogonal by Löwdin's method, and our own script averages over energy, so counts and shares are approximate.", "A shell's centre is the mean energy of the middle 80% of its filled states, over all its element's atoms, and its marks are the means around their 10% and 90% points. Its count includes its share of the bonds, so a formally empty shell has one too.", "What a shell has below the lowest energy that is counted, as in the 2s bands of N, O and F, is left out, so its count can be short.", "Energies are from the valence-band top, and states are counted down to −12 eV, or −17 for Ge 4s. A shell may have gaps between its marks, so its centre is a mean and needn't be a level. Weight in a distant band can pull a mark far out, and the centre too.", "The shares of the highest filled and the lowest empty state are means over any states that are degenerate with them. Those within 0.3 eV can differ, since a flatter band nearby can outweigh that state.", "The remaining notes are on the crystal's structure and ground state.", "The gap in r²SCAN is typically 20 to 30% too narrow, by our tests."], "caution": "Some of these results are doubtful; see the notes after them.", "structure": {"cell": {"a": 6.137, "b": 5.701, "c": 5.083}, "sites": [["Mg", "4b", 0.2497, 0.1688, 0], ["Ge", "2a", 0, 0.3494, 0.4904], ["Si", "2a", 0, 0.657, 0.99], ["N", "2a", 0, 0.377, 0.1261], ["N", "2a", 0, 0.6393, 0.6487], ["N", "4b", 0.2395, 0.8121, 0.0858]], "relaxed_in": "r²SCAN", "starting_structure": "a calculated one from the Alexandria database"}, "values": {"filled_shells": {"Ge 4s": {"electrons_per_atom": 1.0, "centre_eV": -10.36, "lower_mark_eV": -16.3, "upper_mark_eV": -5.8}, "Ge 4p": {"electrons_per_atom": 1.3, "centre_eV": -4.3, "lower_mark_eV": -6.3, "upper_mark_eV": -2.2}, "Si 3p": {"electrons_per_atom": 1.1, "centre_eV": -4.34, "lower_mark_eV": -6.9, "upper_mark_eV": -2.4}, "N 2p": {"electrons_per_atom": 4.7, "centre_eV": -2.68, "lower_mark_eV": -6.0, "upper_mark_eV": -0.6}}, "shares_within_0.3_eV_of_the_valence_band_top_percent": {"N 2p": 96, "the rest": 3}, "shares_within_0.3_eV_of_the_conduction_band_bottom_percent": {"Ge 4s": 15, "N 2p": 8, "Ge 4p": 5, "Si 3p": 4, "the rest": 69}, "shares_of_the_highest_filled_state_percent": {"N 2p": 97, "the rest": 3}, "shares_of_the_lowest_empty_state_percent": {"Ge 4s": 14, "Ge 4p": 5, "N 2p": 4, "Si 3p": 3, "the rest": 74}}, "ground_state": {"method": "r²SCAN", "program": "our DFT code", "energy_above_hull_meV_per_atom": 55, "magnetic_order": "none"}, "notes_on_the_results": {"notes": ["The rest of the states lies in shells that aren't named, such as most elements' outer s, or in no orbital, as between the atoms. At the conduction-band bottom it is so large that the named shells are a poor description. Most metals' empty p shells aren't projected on, so their neighbours' counts and shares take in part of that weight."]}, "run_times": {"this_property": ["Our DFT code, r²SCAN single point with density of states (16 atoms, 100 k-points, 990-point k-mesh for the density of states): 23 s on 16 vCPUs (AMD EPYC)."]}}